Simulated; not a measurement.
{"material": "amorphous Zr₃₆Hf₃₃Si₃₁ oxide", "family": "amorphous high-κ oxides", "design": {"base": "Zr", "second": "Hf", "second_percent": 33, "third": "Si", "third_percent": 31, "fourth": null, "fourth_percent": 0, "nitrogen": 0}, "nominal_atomic_percent": {"Hf": 11.0, "O": 66.67, "Si": 10.33, "Zr": 12.0}, "method": "One cell of this glass, which learned potentials quenched from the melt and DFT then relaxed. One cell's values scatter about the glass's. Springs kept the hot anions from pairing. So fast a quench leaves more disorder than a real glass has, and the composition may really crystallise or unmix. VASP then calculated the cells in r²SCAN+rVV10 at one k-point, without spin. A cell counts as relaxed if no force is over 0.15 eV/Å. A learned potential proposes how the ions follow a strain or a field, and directions in which it slides are pinned. That can leave one cell's modulus a fifth too high. The moduli are Voigt's averages, an upper bound. Neighbours are counted within 1.32 times the cation's usual distance to its three nearest anions, and their means are over the cations. The mean bond length averages each kind of bond's median. The formation energy is from the elements' crystals and molecules, whose runs had their own cutoff and k-meshes, with no correction. The electrons' responses are plain r²SCAN's. The spectrum is of independent electrons on a finer mesh, with the empty bands raised by HSE06's shift. Tauc's line is fitted where α is 30,000 to 200,000 per cm, and no gap is given where it ends well below the cells' lowest transitions. The index is at 633 nm, from ε∞ in a finite field, with that spectrum's dispersion.", "check_against_measurements": {"summary": "Against measurements on dense films and bulk glasses of oxides and oxynitrides, this method's mean error, and its root-mean-square error in a change, were: density 1% low and 5% (45 cases); Young's modulus 18% low and 21% (29 cases); index 1% high and 3% (34 cases); dielectric constant κ 3% low and 37% (76 cases); Tauc gap 13% low and 23% (31 cases, and 1 with no value). Over amorphous materials of all sorts, they were 1% high and 2% for 50 bond lengths, and 1% high and 13% for 53 coordination numbers. No formation energy or thermal conductivity was compared.", "properties": {"density": {"bar": "met", "least_change_taken_as_resolved": "12%"}, "Young's modulus": {"bar": "missed, with an error in a change of 21% (23% among films), against a bar of 11% and 64% for predicting no change", "least_change_taken_as_resolved": "26%"}, "refractive index": {"bar": "missed, with an error in a change of 4.1% among films, against a bar of 3.5% and 19% for predicting no change", "least_change_taken_as_resolved": "7%"}, "dielectric constant κ": {"bar": "missed, with an error in a change of 37% (45% among films), against a bar of 15% and 90% for predicting no change", "least_change_taken_as_resolved": "57%"}, "Tauc gap": {"bar": "missed, with an error in a change of 23%, against a bar of 9% and 39% for predicting no change", "least_change_taken_as_resolved": "26%"}, "mean bond length": {"bar": "missed, with an error in a change of 2.7% among films, against a bar of 2% and 22% for predicting no change", "least_change_taken_as_resolved": "4%"}, "mean coordination number": {"bar": "missed, with an error in a change of 13% (15% among films), against a bar of 10% and 69% for predicting no change", "least_change_taken_as_resolved": "17%"}}}, "known_limit": "In the comparison with measurements, five of nine films with much La or Zr had a calculated κ of 1.6 to 1.8 times the measured one, though two of LaLuO₃ had a third too little. So a rise in κ that comes from adding either may not be real.", "atoms_in_the_cell": {"Hf": 11, "O": 66, "Si": 10, "Zr": 12}, "density_g_per_cm3": 5.606, "youngs_modulus_gpa": 109.32, "mean_coordination": 5.515, "mean_bond_length_angstrom": 2.0, "formation_energy_ev_per_atom": -3.433, "static_dielectric_constant": 12.655, "refractive_index": 1.916, "tauc_gap_ev": 5.573, "bulk_modulus_gpa": 81.157, "shear_modulus_gpa": 42.854, "electronic_dielectric_constant": 3.574, "hse06_gap_between_levels_at_gamma_ev": 5.348, "failures": [], "structure_from_the_learned_potential": {"cubic_cell_side_angstrom": 10.965, "positions_angstrom": {"Hf": [[5.628, 9.646, 4.617], [0.964, 7.05, 0.892], [0.232, 8.079, 7.323], [4.704, 0.862, 8.164], [8.918, 7.749, 10.471], [9.215, 5.294, 8.181], [6.493, 1.824, 5.0], [5.488, 0.627, 1.949], [10.413, 0.214, 7.045], [4.589, 3.964, 2.427], [0.755, 6.159, 4.01]], "O": [[2.921, 10.484, 7.53], [10.951, 8.658, 0.058], [7.174, 1.044, 3.242], [2.443, 6.443, 10.667], [9.006, 2.602, 3.973], [0.558, 2.134, 3.362], [6.596, 9.526, 2.787], [10.165, 7.024, 8.769], [0.505, 7.864, 2.741], [8.763, 5.954, 6.459], [7.987, 9.158, 9.225], [4.779, 1.751, 6.434], [5.09, 5.546, 10.344], [10.188, 0.173, 10.485], [8.999, 1.412, 1.532], [3.979, 9.216, 5.862], [5.166, 2.423, 1.417], [2.155, 7.699, 7.552], [0.938, 9.793, 6.039], [2.825, 3.32, 3.275], [10.886, 7.563, 5.305], [0.666, 1.31, 8.254], [10.119, 0.313, 4.829], [3.064, 4.409, 9.185], [2.716, 8.342, 1.583], [10.053, 6.282, 0.517], [5.178, 3.217, 4.303], [2.252, 9.456, 4.054], [7.36, 2.77, 6.497], [9.399, 9.164, 6.63], [10.023, 3.808, 1.849], [7.628, 6.93, 0.835], [4.037, 10.574, 1.097], [4.572, 8.374, 3.361], [9.03, 9.017, 3.789], [5.249, 7.017, 8.211], [8.668, 0.377, 7.973], [7.574, 3.855, 2.145], [2.636, 6.822, 3.969], [7.37, 6.669, 3.421], [1.0, 2.931, 10.859], [3.209, 4.236, 0.871], [1.109, 5.389, 2.135], [5.093, 8.273, 0.384], [2.428, 0.694, 5.242], [6.098, 4.423, 8.161], [0.637, 4.659, 5.252], [6.37, 1.803, 8.827], [8.468, 3.524, 8.747], [5.526, 9.993, 8.159], [10.622, 10.386, 2.206], [10.699, 2.335, 6.009], [0.243, 9.765, 8.412], [3.123, 1.465, 9.283], [9.702, 5.966, 3.66], [6.873, 0.251, 0.557], [4.839, 0.488, 4.016], [3.177, 9.228, 9.872], [1.528, 10.728, 0.36], [2.216, 3.151, 6.651], [7.627, 6.237, 9.255], [8.633, 9.439, 0.669], [0.164, 4.214, 7.883], [6.793, 10.923, 5.825], [6.871, 8.341, 5.736], [5.069, 5.832, 2.229]], "Si": [[6.013, 5.816, 9.011], [3.486, 5.195, 10.537], [2.567, 10.143, 5.786], [0.017, 10.23, 0.623], [2.976, 8.213, 3.263], [7.067, 3.09, 8.056], [8.803, 2.789, 2.31], [10.383, 1.881, 4.435], [0.678, 3.636, 6.443], [3.754, 9.137, 0.469]], "Zr": [[0.041, 9.396, 4.052], [8.68, 5.578, 2.022], [1.183, 3.411, 1.825], [8.397, 10.527, 2.378], [3.346, 2.376, 5.05], [8.561, 7.284, 4.899], [1.718, 10.825, 9.338], [3.933, 8.492, 7.995], [8.244, 0.035, 10.126], [1.703, 3.026, 9.067], [6.017, 7.494, 1.994], [7.521, 9.622, 7.247]]}}, "structure_relaxed_by_dft": {"cubic_cell_side_angstrom": 10.919, "positions_angstrom": {"Hf": [[5.605, 9.573, 4.667], [0.969, 6.979, 0.869], [0.205, 8.05, 7.284], [4.638, 0.853, 8.155], [8.942, 7.782, 10.392], [9.185, 5.251, 8.188], [6.485, 1.814, 4.996], [5.452, 0.565, 1.953], [10.359, 0.233, 7.016], [4.64, 3.911, 2.374], [0.731, 6.131, 3.981]], "O": [[2.874, 10.468, 7.518], [0.029, 8.563, 10.9], [7.169, 1.05, 3.215], [2.467, 6.4, 10.603], [8.975, 2.574, 3.836], [0.58, 2.104, 3.321], [6.577, 9.473, 2.834], [10.123, 6.994, 8.732], [0.472, 7.826, 2.698], [8.743, 5.889, 6.456], [7.975, 9.239, 9.289], [4.769, 1.753, 6.425], [5.119, 5.497, 10.326], [10.3, 0.242, 10.337], [8.846, 1.425, 1.299], [3.938, 9.185, 5.858], [5.205, 2.358, 1.358], [2.127, 7.664, 7.488], [0.903, 9.77, 6.007], [2.867, 3.282, 3.222], [10.814, 7.52, 5.28], [0.653, 1.344, 8.188], [10.017, 0.309, 4.794], [3.103, 4.398, 9.094], [2.688, 8.249, 1.584], [10.007, 6.217, 0.462], [5.201, 3.209, 4.264], [2.223, 9.417, 4.032], [7.368, 2.737, 6.502], [9.338, 9.136, 6.626], [9.982, 3.784, 1.763], [7.67, 7.109, 0.884], [3.966, 10.512, 1.131], [4.547, 8.348, 3.365], [8.973, 8.934, 3.774], [5.234, 7.0, 8.197], [8.625, 0.418, 7.975], [7.513, 3.862, 2.044], [2.609, 6.786, 3.986], [7.3, 6.615, 3.409], [1.002, 2.888, 10.785], [3.227, 4.174, 0.838], [1.119, 5.342, 2.118], [5.031, 8.238, 0.367], [2.405, 0.708, 5.212], [6.122, 4.417, 8.125], [0.644, 4.605, 5.183], [6.334, 1.781, 8.834], [8.443, 3.476, 8.804], [5.472, 9.956, 8.13], [10.565, 10.418, 2.276], [10.624, 2.326, 5.949], [0.228, 9.726, 8.363], [3.081, 1.44, 9.298], [9.64, 5.924, 3.625], [6.844, 0.029, 0.617], [4.852, 0.492, 4.03], [3.097, 9.217, 9.836], [1.45, 10.562, 0.474], [2.201, 3.125, 6.616], [7.615, 6.242, 9.253], [8.953, 9.599, 0.656], [0.151, 4.209, 7.829], [6.782, 10.874, 5.821], [6.83, 8.296, 5.771], [5.019, 5.811, 2.192]], "Si": [[6.016, 5.806, 8.985], [3.509, 5.153, 10.474], [2.533, 10.128, 5.807], [10.775, 10.122, 0.649], [2.949, 8.169, 3.26], [7.056, 3.057, 8.063], [8.741, 2.778, 2.169], [10.333, 1.863, 4.37], [0.663, 3.609, 6.396], [3.675, 9.089, 0.468]], "Zr": [[0.039, 9.36, 4.028], [8.642, 5.583, 1.97], [1.213, 3.367, 1.789], [8.344, 10.483, 2.437], [3.353, 2.373, 5.009], [8.489, 7.223, 4.891], [1.582, 10.81, 9.428], [3.88, 8.453, 7.989], [8.284, 0.253, 10.154], [1.725, 3.016, 8.997], [5.963, 7.48, 1.988], [7.479, 9.607, 7.302]]}}, "run_times": ["melt and quench on the learned potential PET-MAD-S 1.6 (with VASP's single points, to correct its pressure), 6 runs (99 to 102 atoms): 3,791 to 6,526 s each on 4 vCPUs (AMD EPYC, Intel Xeon).", "r²SCAN+rVV10 relaxation in VASP, 6 runs (99 to 102 atoms): 240 to 893 s each on 16 vCPUs (AMD EPYC, Intel Xeon).", "r²SCAN response to a field in VASP, 4 runs (99 to 102 atoms): 784 to 2,033 s each on 16 vCPUs (AMD EPYC, Intel Xeon).", "r²SCAN+rVV10 force constants in VASP, 4 runs (99 to 102 atoms): 575 to 862 s each on 16 vCPUs (AMD EPYC, Intel Xeon).", "r²SCAN+rVV10 elastic constants in VASP, 6 runs (99 to 102 atoms): 656 to 1,314 s each on 16 vCPUs (AMD EPYC, Intel Xeon).", "HSE06 levels in VASP, 4 runs (99 to 102 atoms): 119 to 257 s each on 16 vCPUs (AMD EPYC, Intel Xeon).", "r²SCAN optical spectrum in VASP, 4 runs (99 to 102 atoms): 564 to 1,007 s each on 16 vCPUs (AMD EPYC, Intel Xeon)."]}